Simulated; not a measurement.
{"material": "amorphous Co₅₅Fe₂₅B₁₀Ti₁₀", "nominal_atomic_percent": {"B": 10.0, "Co": 55.0, "Fe": 25.0, "Ti": 10.0}, "how_its_cells_were_made": "The learned potential PET-OMat-S 1.0 cooled 4 melts of about 100 atoms (starting temperature 2800 to 3000 K) at 76 to 82 K/ps, with its pressure corrected to DFT's, to 45% of their starting temperature, and then to 300 K in a few ps. VASP, in r²SCAN at one k-point, with collinear spin from a ferromagnetic start, then relaxed each glass's atoms and volume at 0 K. So fast a quench leaves more disorder than a real glass has, and the composition may really crystallise or unmix.", "cell": "Number 4 of 4. One cell's values scatter about the glass's.", "atoms_in_the_cell": {"B": 10, "Co": 56, "Fe": 25, "Ti": 10}, "structure": {"method": "A learned potential's quench, relaxed in r²SCAN by VASP.", "cubic_cell_side_angstrom": 10.406, "positions_angstrom": {"B": [[9.5, 9.1, 0.68], [6.2, 1.71, 5.86], [7.63, 3.05, 3.29], [4.91, 1.76, 2.12], [4.19, 9.29, 0.68], [1.04, 0.15, 9.08], [3.41, 2.68, 1.5], [0.42, 8.62, 1.7], [9.81, 9.95, 6.77], [7.06, 7.0, 2.11]], "Co": [[0.66, 5.72, 3.93], [9.69, 6.81, 8.05], [0.81, 4.14, 0.25], [4.73, 3.3, 5.76], [5.89, 6.32, 3.54], [6.81, 2.43, 1.62], [5.78, 2.11, 3.93], [2.92, 0.16, 7.85], [3.12, 9.05, 6.3], [0.67, 1.12, 7.41], [9.45, 10.26, 8.95], [5.01, 6.01, 9.19], [2.12, 0.94, 5.46], [6.81, 7.12, 5.7], [8.15, 8.83, 7.2], [8.31, 5.41, 6.6], [4.58, 7.1, 6.91], [7.08, 3.16, 6.9], [8.3, 6.08, 3.96], [5.62, 8.21, 10.07], [7.97, 1.92, 4.94], [0.89, 8.8, 7.76], [5.87, 0.15, 1.01], [6.14, 4.22, 0.22], [9.36, 9.71, 2.62], [9.34, 2.0, 2.68], [7.39, 6.34, 0.16], [0.87, 8.04, 3.55], [1.37, 3.6, 8.39], [0.91, 2.91, 3.8], [0.65, 8.12, 10.08], [3.36, 7.25, 0.36], [9.71, 6.04, 0.15], [4.45, 0.57, 5.61], [4.88, 2.28, 0.11], [2.24, 4.28, 2.36], [0.45, 5.26, 6.71], [5.04, 10.3, 3.31], [2.54, 9.55, 9.9], [3.18, 2.34, 7.16], [3.34, 0.59, 1.49], [7.24, 8.43, 3.63], [7.32, 4.85, 8.75], [0.87, 9.4, 5.43], [8.91, 9.82, 4.86], [5.28, 6.13, 1.25], [7.48, 8.78, 1.2], [5.89, 5.15, 6.91], [6.7, 4.34, 4.69], [8.65, 3.59, 0.49], [4.54, 5.67, 5.14], [4.65, 0.11, 9.49], [1.02, 0.32, 3.16], [5.14, 8.3, 2.15], [1.31, 2.26, 1.57], [7.32, 4.84, 2.2]], "Fe": [[8.54, 8.13, 9.6], [2.4, 8.83, 1.75], [9.59, 4.5, 8.83], [7.35, 0.46, 3.06], [2.89, 9.48, 4.0], [6.62, 10.04, 5.37], [1.27, 6.39, 1.46], [9.94, 4.52, 2.24], [8.05, 0.8, 7.03], [1.27, 3.18, 6.05], [2.64, 4.57, 4.69], [4.88, 8.27, 4.76], [0.66, 0.16, 0.71], [5.33, 9.24, 7.35], [5.38, 1.33, 7.71], [10.19, 1.29, 5.16], [6.82, 7.16, 8.12], [1.36, 6.05, 9.05], [9.21, 7.23, 2.17], [4.92, 4.05, 2.72], [10.27, 2.11, 9.66], [9.45, 2.87, 7.18], [6.95, 9.98, 9.1], [3.1, 7.77, 8.46], [4.98, 3.6, 8.51]], "Ti": [[7.32, 2.32, 9.19], [3.36, 4.66, 0.2], [2.57, 1.9, 9.76], [9.52, 7.48, 5.54], [8.41, 0.73, 0.7], [2.06, 7.06, 5.76], [3.19, 4.97, 7.36], [3.33, 6.59, 3.02], [3.25, 2.07, 3.73], [9.31, 3.96, 4.83]]}}, "density": {"method": "The volume that VASP's r²SCAN gave after the learned potential's quench.", "known_error": "Against 31 measured amorphous metals it was 3% high on average, and its root-mean-square error in a change was 9%.", "g_per_cm3": 7.79}}